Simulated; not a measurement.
{"formula": "RbLi4Ag3F12", "space_group": "Im-3", "property": "magnetic ground state among collinear orders", "method": {"name": "r²SCAN", "program": "dft", "known_error": "On oxides and halides that come out as metals without a U in our tests, it told rightly whether a magnet has a net moment or is an antiferromagnet in 25 of 44, and gave moments to 32 of 38 that have no magnetic order. Its competing phases and elements may have used any of our builds. Put on one zero, their energies agreed within 0.13 meV per atom in nine of ten, but about one magnetic run in fifty ended in another state."}, "notes": ["The moments are spins alone, and a site's is that within a sphere whose radius is about 0.4 of its atom's shortest bond.", "The polarisation is averaged over about 0.1 eV.", "Without a U, r²SCAN can turn an insulating oxide or halide with moments into a metal.", "r²SCAN can give a metal moments that are too large, or that the real one lacks, and can choose the wrong order."], "caution": "Some of these results are doubtful; see the notes after them.", "values": {"magnetic_order": "ferromagnetic", "kind_of_order_is_decided_in_this_method": false, "net_moment_μB_per_formula_unit": 2.0, "magnetisation_T": 0.1, "site_moments_μB": {"Ag": 0.37, "F": 0.07}, "spin_polarisation_at_fermi_level_percent": 100, "whole_band_gap_of_the_insulating_spin_eV": 1.9, "list_of_orders": [{"order": "parallel spins", "energy_meV_per_magnetic_atom": 0}, {"order": "spins opposed in all of the Ag–Ag pairs at 3.86 Å", "energy_meV_per_magnetic_atom": 0.3}, {"order": "spins opposed in 1/3 of the Ag–Ag pairs at 3.86 Å", "energy_meV_per_magnetic_atom": 0.5}, {"order": "spins opposed in 2/3 of the Ag–Ag pairs at 3.86 Å", "energy_meV_per_magnetic_atom": 0.5}]}, "structure": {"cell": {"a": 7.724}, "sites": [["Rb", "2a", 0, 0, 0], ["Li", "8c", 0.25, 0.25, 0.25], ["Ag", "6b", 0, 0.5, 0.5], ["F", "24g", 0, 0.1872, 0.3125]], "relaxed_in": "r²SCAN", "starting_structure": "a calculated one from the Alexandria database"}, "ground_state": {"method": "r²SCAN", "program": "dft", "energy_above_hull_meV_per_atom": 11}, "notes_on_the_results": {"notes": ["By their coarse meshes of k-points, the list's energies can be several meV off.", "The magnetic order is undecided, since the lowest states are too close to rank with confidence. One of them has opposed spins and no net moment, and the values are for another.", "This is the lowest state found from five collinear starts. The list's distances and energies, per Ag, are from rougher runs with fewer k-points, on the structure relaxed from parallel spins. With the full k-points, and relaxed only where that promised a gain, the best other state lies 0.3 meV per Ag higher. The list leaves out the state without moments, which lies at +154.", "The ground state's Fermi level lies less than 0.1 eV above a gap of about 0.9 eV, with 2 electrons between them for every 20 atoms, and less than 0.1 eV below a gap of about 0.9 eV, with 1 hole between them for every 20 atoms. It is a half-metal, with its gap in the minority spin."]}}